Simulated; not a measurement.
{"film": "amorphous Ga–Zn oxide (Ga:Zn = 2:1)", "defect": "an oxygen vacancy", "method": "Plane-wave PAW DFT in VASP 6.6.1, with the potentials In_d, Ga_d_GW, Zn, O and H, at 450 eV, in a periodic amorphous cell of about 72 metal atoms, made self-consistent at the one k-point (¼, ¼, ¼). Each run begins with a rough one in PBEsol, which in a charged cell gives a BRMIX warning, as it starts from neutral atoms. Every run is a single point at a structure that r²SCAN relaxed in our DFT code, in a cell that a learned potential had quenched. A defect's structure is a minimum from a search about one site. It needn't be the lowest there, nor its charge the stable one. The cell has one defect for about 100 O, and a uniform background cancels any charge. Its O are matched to the perfect film's by the least movement, which also names any vacant site, and a distance from the defect is from the nearest of that site and its H. r²SCAN and LAK are meta-GGAs, and HSE06 is a screened hybrid. A shift is a core electron's binding energy, as XPS sees it, less its element's mean in the perfect cell. An initial-state shift has no hole, and is that of the depth of r²SCAN's 1s level, for the metals too. A shift with the hole comes from the cost in total energy of taking an electron from one atom's O 1s, In 3d, Ga 2p or Zn 2p shell and out of the cell, while the valence electrons relax, without spin, and the atoms and the other core electrons are held. That cost less the 1s level's depth is set against its mean over eight O, or two atoms of that metal, drawn at random from the perfect cell, and the difference is added to the initial-state shift. A defect's cell is aligned with the perfect one on the levels of the half of the atoms that lie furthest from the defect. The atoms described are any hydroxyl's O, the nearest metal to any H on metal and, where electrons are trapped, the nearby metal or pair of metals whose spheres gain most s electrons in r²SCAN. Beside an H, those must also match the metals that hold the electrons in our DFT code. If that leaves no O or no metal, the most changed one is added, which is that within 4 Å whose 1s level the defect moves most, up or down. In, Ga and Zn count as bonded to O within 2.65, 2.35 and 2.5 Å, and to H within 2.45, 2.2 and 2.25, and H to O within 1.3.", "film's_making": "The film is modelled by 8 cubic, periodic and stoichiometric cells of 168 atoms, with no surface and no hydrogen of their own. A learned potential cooled each from a melt, at 10 K/ps from 1,900 to 700 K, at no pressure. r²SCAN relaxed the cells to zero pressure, though a cube keeps a shear stress of about 1 GPa, and aged them: it put a vacancy (neutral, and +2) or a proton at each O, or a hydride beside each metal atom, relaxed, undid that and relaxed again, and kept any form that was over 0.04 eV lower with no O–O or metal–metal bond. A wider search can still find lower ones. A sputtered or ALD film isn't made so, and its structure may differ.", "known_errors": "An initial-state shift can have the wrong sign beside a defect: in our first 450 or so defects, r²SCAN's hole added 0.4 to 1.0 eV at a hydroxyl, and took 0.3 to 1.0 eV from a metal with trapped electrons, 0.2 ± 0.1 from a hydride's metal and 0.1 ± 0.2 from an O beside a vacancy. Beside a charged defect that was alone, with no free carriers, the shifts would be roughly 0.2 eV higher for each positive charge and lower for each negative one, which can be 100% of them, and that isn't added. The few drawn atoms leave the zero of the shifts with a hole unsure by about 0.04 eV, or 8% of a shift of 0.5 eV. In five defects' cells, a cutoff of 600 eV or four k-points moved r²SCAN's shifts by at most 0.01 eV, or 2% of their mean size. Between gases, such shifts were within about 5% of those of PySCF with all electrons, though each metal had only two or three gases. No larger cell was tried, and no second code has repeated a film.", "lab_check": "Against hydroxyls' measured O 1s shifts in eight crystalline hydroxides and oxyhydroxides, r²SCAN's were 14% (0.16 eV) off on average, mostly too small, which passes our bar of 25%. LAK's and HSE06's were 12% off. In amorphous InGaZnO₄, ZnGa₂O₄ and ZnAl₂O₄, seven separations of O 1s from a metal's line, less the same in that metal's own oxide, were 92% (0.23 eV) off in r²SCAN, which misses that bar, though the sources themselves scatter by 0.1 to 0.3 eV. The shifts of metal–metal bonds in GaSe and InSe had the right sign and were 33% too small, but are too few for a test. No shift at a vacancy or a hydride was checked.", "series": "XPS shifts: oxygen vacancies in amorphous Ga–Zn oxide (Ga:Zn = 2:1)", "cell": {"name": "cell 6, site 79", "atoms_with_no_defect": "Ga48 Zn24 O96", "side_Å": 12.84, "film's_density_g/cm³": 5.08}, "charge": "0", "metals_about_the_vacant_site_in_the_perfect_film": "Ga3", "atoms_within_4_Å_of_the_defect_or_described_below,_by_their_numbers_in_this_cell,_xyz_in_Å": "the vacant site: 0.00 0.00 0.00; Ga 24: 0.37 1.10 -0.70; Ga 40: 1.54 -0.98 -0.50; O 101: -0.04 2.32 0.67; O 128: 0.50 -0.75 2.39; Ga 35: -1.29 -0.53 2.30; O 79: -0.54 1.70 -2.24; O 136: -2.82 0.63 -0.47; O 157: 2.09 1.77 -1.06; O 121: 2.86 -0.78 0.81; O 135: -2.24 -1.69 1.27; O 120: -1.59 -2.07 -1.81; Zn 49: -2.88 -1.39 -0.56; O 90: 1.73 -2.77 -0.97; O 105: 2.58 -0.71 -2.22; Ga 20: 1.75 0.51 2.98; Ga 8: -2.37 1.65 -1.98; O 160: -1.65 1.19 2.86; Ga 38: -1.21 2.92 2.13; Ga 32: 2.76 1.07 -2.62; Zn 68: -1.65 -1.06 -3.45", "atoms": [{"line": "O 1s of atom 157", "is": "the most changed O within 4 Å", "neighbours_(and_how_many_O_each_metal_has)": "Ga at 1.84 Å (4 O), Ga at 1.88 Å (3 O), Zn at 1.94 Å (4 O)", "from_the_defect_Å": 2.94, "in_the_perfect_film": "Ga at 1.81 Å (4 O), Ga at 1.86 Å (4 O), Zn at 1.99 Å (4 O)", "moved_from_there_Å": 0.15, "initial-state_shift_in_r²SCAN_eV": -0.7, "of_which_the_change_from_the_perfect_film_eV": -0.8, "shift_with_the_hole_eV": {"r²SCAN": -0.74, "LAK": -0.77, "HSE06": -0.8}}, {"line": "Ga 2p of atom 40", "is": "a metal with a share of the trapped electrons", "neighbours": "O at 1.86, 1.88 and 2.03 Å; nearest metal Ga at 2.39 Å", "from_the_defect_Å": 1.89, "in_the_perfect_film": "O at 1.83, 1.85, 1.90 and 1.93 Å; nearest metal Ga at 2.77 Å", "moved_from_there_Å": 0.13, "s_electrons_gained_in_r²SCAN": 0.12, "initial-state_shift_in_r²SCAN_eV": -0.23, "of_which_the_change_from_the_perfect_film_eV": -0.64, "shift_with_the_hole_eV": {"r²SCAN": -0.64, "LAK": -0.68, "HSE06": -0.71}}, {"line": "Ga 2p of atom 24", "is": "a metal with a share of the trapped electrons", "neighbours": "O at 1.88, 1.88 and 1.89 Å; nearest metal Ga at 2.39 Å", "from_the_defect_Å": 1.35, "in_the_perfect_film": "O at 1.81, 1.81, 1.86 and 1.87 Å; nearest metal Ga at 3.05 Å", "moved_from_there_Å": 0.71, "s_electrons_gained_in_r²SCAN": 0.09, "initial-state_shift_in_r²SCAN_eV": -0.27, "of_which_the_change_from_the_perfect_film_eV": -0.54, "shift_with_the_hole_eV": {"r²SCAN": -0.69, "LAK": -0.73, "HSE06": -0.75}}], "other_atoms_within_4_Å": {"columns": "the atom (and its neighbours), its distance from the defect in Å, its initial-state shift in r²SCAN, and the change in that from the perfect film, in eV", "rows": ["O 101 (Ga3) 2.42 0.01 -0.73", "O 128 (Ga2Zn) 2.56 0.05 0.23", "Ga 35 (4 O) 2.69 0.53 0.23", "O 79 (Ga3, was Ga2Zn) 2.86 -0.23 -0.53", "O 136 (Ga2Zn) 2.93 0.04 -0.07", "O 121 (Ga2Zn) 3.08 -0.40 -0.50", "O 135 (Ga2Zn) 3.09 0.11 0.01", "O 120 (GaZn2) 3.18 -0.62 -0.19", "Zn 49 (4 O) 3.25 -0.34 -0.10", "O 90 (Ga2Zn) 3.41 -0.41 -0.26", "O 105 (Ga3) 3.48 -0.28 -0.66", "Ga 20 (4 O) 3.49 0.27 0.14", "Ga 8 (4 O) 3.50 -0.18 -0.14", "O 160 (Ga3) 3.51 0.22 -0.20", "Ga 38 (5 O, was 4 O) 3.81 -0.10 -0.42", "Ga 32 (4 O) 3.96 -0.36 -0.50", "Zn 68 (4 O) 3.96 -0.52 -0.31"]}, "initial-state_shifts_in_r²SCAN_of_the_cell's_95_O": {"mean_change_from_the_perfect_film_of_the_11_within_4_Å_eV": -0.34, "greatest_eV": {"here": 0.68, "at_the_same_sites_in_the_perfect_film": 0.83}, "number_over_+0.8_eV": {"here": 0, "at_the_same_sites_in_the_perfect_film": 1}}, "mean_seconds_for_one_hole_on_16_vCPUs,_with_the_last_two_starting_from_r²SCAN's_orbitals": {"the start in PBEsol": 347, "r²SCAN": 383, "LAK": 373, "HSE06": 3344}, "run_times": ["r²SCAN ground state, with core levels and field gradients, in VASP, 2 runs (167 to 168 atoms): 411 to 610 s each on 16 vCPUs (Intel Xeon).", "single points with a core hole in r²SCAN, then LAK, then HSE06, in VASP, 3 runs (167 atoms): 3,649 to 5,563 s each on 16 vCPUs (AMD EPYC, Intel Xeon).", "LAK ground state, with core levels and field gradients, in VASP (167 atoms): 759 s on 16 vCPUs (Intel Xeon).", "HSE06 ground state, with core levels and field gradients, in VASP (167 atoms): 3,337 s on 16 vCPUs (AMD EPYC)."]}